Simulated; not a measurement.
{"material": "amorphous Fe₈₄B₁₁Co₅", "nominal_atomic_percent": {"B": 11.0, "Co": 5.0, "Fe": 84.0}, "how_its_cells_were_made": "The learned potential PET-OMat-S 1.0 cooled 4 melts of about 100 atoms (starting temperature 2500 to 2600 K) at 69 to 200 K/ps, with its pressure corrected to DFT's, to 45% of their starting temperature, and then to 300 K in a few ps. VASP, in r²SCAN at one k-point, with collinear spin from a ferromagnetic start, then relaxed each glass's atoms and volume at 0 K. So fast a quench leaves more disorder than a real glass has, and the composition may really crystallise or unmix.", "cell": "Number 1 of 4. One cell's values scatter about the glass's.", "atoms_in_the_cell": {"B": 11, "Co": 5, "Fe": 84}, "structure": {"method": "A learned potential's quench, relaxed in r²SCAN by VASP.", "cubic_cell_side_angstrom": 10.402, "positions_angstrom": {"B": [[7.49, 4.06, 5.0], [0.34, 2.79, 6.05], [2.56, 2.13, 3.78], [1.79, 4.25, 8.75], [2.76, 6.96, 0.35], [10.12, 1.0, 5.52], [1.71, 8.84, 8.21], [4.7, 9.12, 5.1], [7.97, 8.8, 9.18], [3.87, 5.16, 4.23], [8.39, 1.78, 7.87]], "Co": [[7.91, 6.23, 5.55], [2.19, 0.51, 8.42], [7.31, 0.25, 9.1], [8.25, 4.87, 9.63], [6.32, 1.35, 2.93]], "Fe": [[0.18, 5.29, 9.7], [9.83, 3.48, 8.13], [9.92, 0.77, 2.08], [3.01, 4.0, 2.89], [4.76, 7.69, 1.12], [5.74, 3.6, 3.58], [1.28, 2.48, 9.66], [3.23, 0.92, 0.33], [9.15, 9.46, 0.48], [6.17, 7.87, 6.08], [5.87, 8.45, 8.7], [8.32, 0.13, 6.53], [7.51, 5.45, 3.33], [0.3, 2.23, 3.86], [9.85, 6.52, 3.54], [2.2, 7.43, 6.56], [0.28, 7.35, 8.02], [9.62, 1.2, 9.69], [0.08, 1.31, 7.48], [5.8, 10.19, 6.77], [8.73, 2.49, 5.88], [2.37, 6.24, 8.76], [7.82, 2.68, 9.58], [9.03, 5.8, 7.56], [7.76, 1.2, 1.09], [8.29, 8.2, 7.27], [5.16, 5.71, 2.62], [4.15, 1.81, 2.41], [1.89, 1.11, 5.53], [1.05, 0.05, 0.37], [2.97, 6.49, 2.45], [3.68, 2.93, 9.23], [6.63, 6.19, 8.11], [1.73, 3.78, 4.94], [2.28, 4.71, 0.41], [8.43, 3.15, 3.25], [6.47, 9.99, 4.56], [2.64, 8.81, 1.46], [5.98, 4.17, 9.47], [4.42, 6.85, 7.46], [0.71, 9.54, 6.53], [4.48, 3.96, 1.04], [9.03, 5.29, 1.42], [1.66, 6.1, 4.45], [9.69, 4.59, 5.13], [5.6, 1.94, 0.17], [0.26, 8.69, 2.29], [6.7, 6.09, 0.7], [4.0, 1.56, 7.0], [8.39, 8.49, 4.64], [7.02, 3.7, 1.33], [4.85, 4.01, 7.36], [7.42, 4.02, 7.2], [4.06, 7.17, 4.82], [9.7, 3.09, 0.8], [3.41, 8.57, 9.4], [0.91, 5.17, 6.97], [5.26, 10.09, 0.84], [9.95, 9.48, 8.64], [8.44, 7.5, 1.99], [1.77, 2.4, 1.62], [4.49, 9.35, 2.98], [4.13, 0.67, 4.64], [2.08, 2.93, 7.25], [0.8, 6.52, 1.4], [2.23, 8.77, 4.41], [6.26, 7.62, 3.41], [1.97, 0.31, 2.88], [6.33, 2.13, 5.46], [10.25, 7.27, 5.72], [3.44, 9.48, 6.79], [3.19, 5.2, 6.23], [3.95, 3.07, 5.14], [5.7, 5.33, 5.42], [0.0, 9.88, 4.25], [0.57, 4.43, 2.64], [8.92, 7.15, 9.85], [4.48, 5.96, 9.87], [4.69, 0.25, 8.9], [6.13, 2.05, 8.0], [6.93, 8.53, 0.51], [7.65, 9.66, 2.5], [1.04, 8.1, 10.12], [8.45, 0.88, 4.08]]}}, "density": {"method": "The volume that VASP's r²SCAN gave after the learned potential's quench.", "known_error": "Against 31 measured amorphous metals it was 3% high on average, and its root-mean-square error in a change was 9%.", "g_per_cm3": 7.53}}